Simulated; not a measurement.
{"formula": "Rb2NaCrF6", "space_group": "Fm-3m", "property": "relaxed structure and formation energy", "method": {"name": "r²SCAN+U (U = 1 eV on Cr)", "program": "dft", "known_error": "On oxides and halides with a U in our tests, it missed measured formation enthalpies by 0.03 eV per atom and volumes by 1% on average. Its competing phases and elements may have used any of our builds. Put on one zero, their energies agreed within 0.13 meV per atom in nine of ten, but about one magnetic run in fifty ended in another state."}, "notes": ["A learned potential took the relaxation's first steps, and DFT finished it. No distortion of lower symmetry was looked for, except any that an order of spins or orbitals brings, so the crystal may be unstable against one.", "The hull is built from a list of measured and predicted phases of these elements, in the same method. Most of those were relaxed by a learned potential and then loosely by DFT, which in a few left the potential's cell as it was.", "The energies of the metals with a U, and of O₂, F₂ and Cl₂, each have a shift that is fitted to measured formation enthalpies.", "In our tests on fluorides of Cr and Co, the method favoured the metal's higher valence by about 0.2 eV per metal atom, which bears on the energy above the hull.", "The formation energy is relative to bcc Rb, bcc Na, Cr's fitted energy and F₂'s fitted energy.", "Our list of phases has no other structure of this formula, so none was compared.", "In our tests on five chlorides and bromides, the gap in r²SCAN with a U was up to 1.5 eV too narrow. We have tested no fluoride, whose gap may be several eV too narrow.", "r²SCAN+U can choose the wrong magnetic order, or give one to a crystal that really has none."], "caution": "Some of these results are doubtful; see the notes after them.", "values": {"formation_energy_eV_per_atom": -3.154, "energy_above_hull_meV_per_atom": 0, "band_gap_eV": 4.1, "gap_is_direct": true, "least_direct_gap_eV": 4.1, "density_g_per_cm3": 4.04, "volume_Å3_per_atom": 14.81, "magnetic_order": "ferromagnetic", "kind_of_order_is_decided_in_this_method": false, "net_moment_μB_per_formula_unit": 3.0, "dimensions_of_bonding": 3, "is_polar": false, "nearest_neighbours_Å": {"Cr–F": 1.92, "Na–F": 2.28, "Rb–F": 2.97}, "neighbours": {"Rb": "12 F at 2.97 Å [RbF₁₂ cuboctahedron]", "Na": "6 F at 2.28 Å [NaF₆ octahedron]", "Cr": "6 F at 1.92 Å [CrF₆ octahedron]", "F": "1 Cr at 1.92 Å, 1 Na at 2.28 Å and 4 Rb at 2.97 Å"}, "shortest_distances_of_other_pairs_Å": {"Rb–Na": 3.64, "Rb–Cr": 3.64}, "lowest_mixture_of_other_formulas": [{"formula": "Rb2CrF5", "space_group": "Pnma", "share_of_atoms": 0.8, "formation_energy_eV_per_atom": -3.13, "structure_is_from": "the Materials Project"}, {"formula": "NaF", "space_group": "Fm-3m", "share_of_atoms": 0.2, "formation_energy_eV_per_atom": -2.962, "structure_is_from": "the Materials Project"}], "energy_above_that_mixture_meV_per_atom": -57}, "measured": ["Measured at an unlisted temperature: a = 8.418 Å (Siebert and Hoppe, Zeitschrift für anorganische und allgemeine Chemie 391, 117, 1972; COD 1532266). The relaxed volume is 0.7% smaller. In the measured cell, the relaxed fractional coordinates put every atom within 0.01 Å of its measured place.", "Measured: volume 14.91 Å³/atom (diffraction)."], "structure": {"cell": {"a": 8.398}, "sites": [["Rb", "8c", 0.25, 0.25, 0.25], ["Na", "4a", 0, 0, 0], ["Cr", "4b", 0.5, 0.5, 0.5], ["F", "24e", 0.2712, 0, 0]], "relaxed_in": "r²SCAN+U (U = 1 eV on Cr)", "before_relaxation": {"source": "a measured one from the Crystallography Open Database", "space_group": "Fm-3m", "cell": {"a": 8.418}, "sites": [["Rb", "8c", 0.25, 0.25, 0.25], ["Na", "4a", 0, 0, 0], ["Cr", "4b", 0.5, 0.5, 0.5], ["F", "24e", 0.27, 0, 0]]}}, "notes_on_the_results": {"notes": ["Another state ties with parallel spins, which are shown by convention.", "The lowest orders that were compared lie within 1 meV per magnetic atom of each other, so in this method the crystal would order only below about 10 K, if at all, unless other pairs of spins couple more strongly.", "Through its 6 F, Na shares corners with 6 Cr. Through its 6 F, Cr shares corners with 6 Na. That count leaves out Rb.", "The relaxed crystal is itself among the listed phases, one from the Materials Project, and the Materials Project or the COD lists a sample in its space group.", "The magnetic order is undecided, since the lowest states are too close to rank with confidence.", "The gap depends on the order: in r²SCAN+U and on the same k-points, another state, with opposed spins and no net moment, has a gap that is 0.07 eV wider.", "Occupations of the d shells' natural orbitals, out of 1 for each spin, with U = 1 eV on Cr: Cr, majority 0.98 × 3, 0.24 × 2 and minority 0.20 × 2, 0.09 × 3.", "The band gap is direct, at X. Both edges of the gap belong to the majority spin."]}, "run_times": {"relaxation_and_ground_state": ["r²SCAN+U single point, 6 runs (spin-polarised): from 4 s (10 atoms, 4×4×4 k-mesh, light settings) to 12 s (10 atoms, 432 k-points) on 4 vCPUs (AMD EPYC), summing to 46 s.", "r²SCAN+U single point (20 atoms, 216 k-points, spin-polarised): 12 s on 16 vCPUs (AMD EPYC).", "r²SCAN+U relaxation (10 atoms, 4×4×4 k-mesh, spin-polarised, 5 steps): 10 s on 4 vCPUs (AMD EPYC).", "r²SCAN+U single point (10 atoms, 4×4×4 k-mesh, light settings): 3 s on 4 vCPUs (AMD EPYC).", "r²SCAN+U single point with band energies, 3 runs (10 atoms, 432 k-points, spin-polarised): from 12 s (bands at 11 k-points) to 17 s (bands at 32 k-points) on 4 vCPUs (AMD EPYC), summing to 43 s.", "Together these used 10 vCPU-minutes."]}}